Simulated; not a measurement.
{"formula": "CaMg6Ni6", "space_group": "Immm", "property": "plasma frequency and Fermi velocity", "method": {"name": "r²SCAN", "program": "The DFT code and BoltzTraP2 26.3.1", "known_error": "In our tests on 28 metals, its plasma frequencies missed the measured ones by 13% in the median and were mostly too high, most of all in the magnets Fe and FeSn, at 1.7 and 2.6 times the measured."}, "notes": ["BoltzTraP2 interpolated the bands from 3357 irreducible k-points. The sums over the Fermi surface are at 300 K, without spin–orbit coupling. The plasma frequency is Drude's, unscreened. All electrons are taken to have one mean free path λ, which isn't calculated. Correlations that make electrons heavier are left out."], "structure": {"cell": {"a": 5.106, "b": 8.757, "c": 8.93}, "sites": [["Ca", "2a", 0, 0, 0], ["Mg", "4g", 0, 0.3323, 0], ["Mg", "4i", 0, 0, 0.3464], ["Mg", "4j", 0.5, 0, 0.187], ["Ni", "4h", 0, 0.2632, 0.5], ["Ni", "8k", 0.25, 0.25, 0.25]], "relaxed_in": "r²SCAN", "starting_structure": "a calculated one from the Alexandria database"}, "values": {"plasma_frequency_eV": 4.19, "rms_fermi_velocity_1e5_m_per_s": 4.32, "resistivity_times_mean_free_path_1e-16_ohm_m2": 12.8, "lowest_plasma_frequency_eV": 3.53, "highest_plasma_frequency_eV": 5.2, "resistivity_times_mean_free_path_along_best_axis_1e-16_ohm_m2": 8.98, "resistivity_times_mean_free_path_along_worst_axis_1e-16_ohm_m2": 16.8}, "ground_state": {"method": "r²SCAN", "program": "dft", "energy_above_hull_meV_per_atom": 56, "magnetic_order": "none"}, "notes_on_the_results": {"notes": ["The plasma frequency is 5.20 eV along b, 3.64 along c and 3.53 along a, with a root mean square of 4.19. On their own k-mesh, these sums have 0.55 states per eV and atom at the Fermi level.", "The resistivity times λ is 8.98 × 10⁻¹⁶ Ω m² along b, 15.7 along c and 16.8 along a, with a harmonic mean of 12.8."]}, "run_times": {"this_property": ["r²SCAN single point with band energies, 13 runs (13 atoms, 256 k-points): from 11 s (bands at 71 k-points) to 36 s (bands at 839 k-points) on 16 vCPUs, summing to 4.8 min.", "BoltzTraP2, band interpolation and Boltzmann transport, 4 runs (13 atoms): from 5 s (7 bands, 71 irreducible k-points) to 14 s (8 bands, 1,220 irreducible k-points) on 4 vCPUs (AMD EPYC), summing to 32 s.", "BoltzTraP2, band interpolation and Boltzmann transport (13 atoms, 8 bands, 3,357 irreducible k-points): 49 s on 32 vCPUs (AMD EPYC).", "Together these used 1.8 vCPU-hours."]}}